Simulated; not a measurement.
{"formula": "Mg3Ta2O8", "space_group": "C2/c", "property": "refractive index and optical absorption", "method": {"name": "r²SCAN by independent particles, moved to HSE06's gap, without excitons, local fields, phonons or spin–orbit coupling", "program": "dft", "known_error": "In our tests on 54 crystals with direct gaps over 1.2 eV, it missed the refractive index measured below the gap by 3% on average, while Abbe numbers were about a quarter too high, and absorption near the edge was often only half the measured."}, "notes": ["The onsets share the error of HSE06's gap. In our tests on 35 oxides of early transition metals to which it gave over 4 eV, HSE06's gap was always wider than the measured one, mostly an edge of absorption, by 1.0 eV on average.", "Coordinates of k are in the reciprocal axes of the conventional cell.", "The remaining notes are on the crystal's structure and ground state.", "In a wide-gap oxide of Ti, V, Nb, Ta, Mo or W, the gap in r²SCAN is typically 0 to 15% below the measured edge of absorption, by our tests."], "caution": "The crystal's structure or ground state is in some doubt; see the notes after the results.", "structure": {"cell": {"a": 8.895, "b": 8.407, "c": 9.479, "beta": 115.39}, "sites": [["Mg", "4e", 0, 0.2439, 0.25], ["Mg", "8f", 0.1576, 0.4708, 0.9941], ["Ta", "8f", 0.0821, 0.1421, 0.6271], ["O", "8f", 0.0358, 0.1002, 0.105], ["O", "8f", 0.0579, 0.3624, 0.582], ["O", "8f", 0.1488, 0.1423, 0.8548], ["O", "8f", 0.1966, 0.383, 0.3506]], "relaxed_in": "r²SCAN", "starting_structure": "a guess, made by putting other elements into another crystal's structure, and relaxing or resizing it with learned potentials"}, "values": {"refractive_index_at_long_wavelengths": 1.86, "electronic_permittivity": 3.46, "refractive_index_at_589_nm": 1.89, "refractive_index_at_589_nm_by_polarisation": {"nearly perpendicular to the bc plane": 1.87, "at 7° from c": 1.9, "along b": 1.9}, "birefringence_at_long_wavelengths": 0.022, "birefringence_at_589_nm": 0.024, "abbe_number": 42, "onset_of_direct_absorption_at_1_per_μm_eV": 6.31, "onset_above_band_gap_eV": 0.05, "onset_of_direct_absorption_at_10_per_μm_eV": 6.43, "direct_absorption_at_589_nm_per_μm": 0, "efficiency_of_an_ideal_solar_cell_0.5_μm_thick_by_direct_absorption_percent": 0.0}, "ground_state": {"method": "r²SCAN", "program": "dft", "energy_above_hull_meV_per_atom": 57, "magnetic_order": "none"}, "notes_on_the_results": {"notes": ["Every transition is moved up by 1.14 eV, which makes the least direct gap 6.28 eV, as in HSE06. The band gap in HSE06 is 6.26 eV, and without phonons nothing is absorbed between the two.", "The transition across r²SCAN's least direct gap, at a point near k = (0.03, 0, 0.23), is forbidden or nearly so: its Kane energy 2|p|²/m is under 0.01 eV. The first transition at that point whose mean Kane energy is 1 eV or more lies 0.87 eV higher.", "Some polarisation reaches 1 per μm at 6.29 eV, and at 6.37 eV all of them do, a spread of 0.08 eV. The first polarisation lies nearly perpendicular to the ab plane and the last at 10° from a, 85° apart.", "Up to 13 eV, the mean ε₂, smoothed, has a peak of 6.4 at 7.8 eV.", "The remaining notes are on the crystal's structure and ground state.", "Learned potentials relaxed some other structures of this formula and put them higher, and DFT didn't calculate them, so one may still be lower."]}, "run_times": {"this_property": ["HSE06 single point with band energies (26 atoms, 18 k-points, bands at 3 k-points): 24 s on 16 vCPUs (AMD EPYC).", "r²SCAN single point with independent-particle optics, 2 runs (26 atoms, 75 k-points): 12 s (1 k-point for the optics, 67 empty bands) and 3.9 min (92 empty bands) on 16 vCPUs (AMD EPYC).", "Together these used 72 vCPU-minutes."]}}